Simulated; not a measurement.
{"formula": "Ag2Sn2Te3", "space_group": "P2_1/c", "property": "electric field gradients and quadrupole couplings", "method": {"name": "r²SCAN+rVV10", "program": "dft", "known_error": "In our tests on 74 crystals, 83 quadrupole couplings of various elements lay typically 10% from the measured ones, and within 25% four times in five, though small ones can be far off."}, "notes": ["The gradients are for atoms at rest. Vzz is the tensor's principal value of largest size. A site's number counts its element's sites in the structure's order.", "Spin–orbit coupling is left out, which can move the gradients at and beside Sn and Te. In our tests it moved some heavy elements' by next to nothing, and Bi's in Bi₂Se₃ by over half.", "The remaining notes are on the crystal's structure and ground state.", "r²SCAN+rVV10 puts Cu's and Ag's filled d levels too high, so such a compound's gap is typically 0.6 to 1.1 eV too narrow, and can close."], "caution": "Some of these results are doubtful; see the notes after them.", "structure": {"cell": {"a": 6.753, "b": 8.701, "c": 7.763, "beta": 117.31}, "sites": [["Ag", "4e", 0.4363, 0.1338, 0.0632], ["Sn", "4e", 0.1346, 0.6799, 0.875], ["Te", "2a", 0, 0, 0], ["Te", "4e", 0.3095, 0.0868, 0.6527]], "relaxed_in": "r²SCAN+rVV10", "starting_structure": "a calculated one from the Alexandria database"}, "values": {"sites": {"Ag": {"Vzz_1e21_V_per_m2": -4.5, "asymmetry": 0.43, "Vzz_axis": "at 13° to its shortest bond (to Te)"}, "Sn": {"Vzz_1e21_V_per_m2": -6.85, "asymmetry": 0.97}, "Te1": {"Vzz_1e21_V_per_m2": 23.4, "asymmetry": 0.87}, "Te2": {"Vzz_1e21_V_per_m2": 6.23, "asymmetry": 0.22}}}, "ground_state": {"method": "r²SCAN+rVV10", "program": "dft", "energy_above_hull_meV_per_atom": 103, "magnetic_order": "none"}, "notes_on_the_results": {"notes": ["By Löwdin's projections, Ag's d orbitals hold 9.87 electrons, and dxy + dx²−y² − (dxz + dyz)/2 − dz² is +0.01, with z along the axis of Vzz. These counts move charge from anions to cations, so they compare only between sites with like neighbours, and to about 0.03 electron. A positive imbalance makes Vzz more positive, but uneven p orbitals, which aren't counted, often outweigh it.", "At Sn, Te1 and Te2, a coarser mesh of k-points may change the gradient by up to a quarter, or by 0.04 × 10²¹ V/m² where it is small.", "Where the asymmetry is near 1, Vzz's sign and axis say little."]}, "run_times": {"this_property": ["r²SCAN+rVV10 single point with electric field gradients, 2 runs (14 atoms): 19 s (220 k-points) and 31 s (480 k-points) on 16 vCPUs (AMD EPYC).", "r²SCAN+rVV10 single point (14 atoms, 220 k-points): 35 s on 16 vCPUs (AMD EPYC).", "Together these used 23 vCPU-minutes."]}}